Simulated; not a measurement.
{"formula": "KAlVBr6", "space_group": "P-31c", "property": "magnetic ground state among collinear orders", "method": {"name": "r²SCAN+U+rVV10 (U = 1 eV on V)", "program": "dft", "known_error": "On oxides and halides with a U in our tests, it told rightly whether a magnet has a net moment or is an antiferromagnet in 158 of 184, missed measured ordered moments by 0.3 μB on average, and gave an order to 10 of 11 that really have none. Its competing phases and elements may have used any of our builds. Put on one zero, their energies agreed within 0.13 meV per atom in nine of ten, but about one magnetic run in fifty ended in another state."}, "notes": ["The moments are spins alone, and a site's is that within a sphere whose radius is about 0.4 of its atom's shortest bond.", "In our tests on five chlorides and bromides, the gap in r²SCAN with a U was up to 1.5 eV too narrow.", "The nearest spins form triangles, whose three spins can't all be opposed. So a non-collinear order, which this search leaves out, may be lower."], "caution": "Some of these results are doubtful; see the notes after them.", "values": {"magnetic_order": "antiferromagnetic", "kind_of_order_is_decided_in_this_method": true, "net_moment_μB_per_formula_unit": 0.0, "site_moments_μB": {"V": [2.56, -2.56]}, "list_of_orders": [{"order": "the ground state's order (spins opposed in 2/3 of the V–V pairs at 6.66 Å and 1/3 at 8.07 Å)", "energy_meV_per_magnetic_atom": -1.4}, {"order": "spins opposed in 2/3 of the V–V pairs at 6.66 Å and half at 8.07 Å", "energy_meV_per_magnetic_atom": -1.4}, {"order": "spins opposed in 2/3 of the V–V pairs at 6.66 Å and 2/3 at 8.07 Å", "energy_meV_per_magnetic_atom": -1.4}, {"order": "parallel spins", "energy_meV_per_magnetic_atom": 0}]}, "structure": {"cell": {"a": 6.659, "c": 14.184}, "sites": [["K", "2b", 0, 0, 0], ["Al", "2c", "1/3", "2/3", 0.25], ["V", "2d", "2/3", "1/3", 0.25], ["Br", "12i", 0.0141, 0.3724, 0.1475]], "relaxed_in": "r²SCAN+U+rVV10 (U = 1 eV on V)", "starting_structure": "a calculated one from the Alexandria database"}, "ground_state": {"method": "r²SCAN+U+rVV10", "program": "dft", "energy_above_hull_meV_per_atom": 69}, "notes_on_the_results": {"notes": ["By their coarse meshes of k-points, the list's energies can be several meV off.", "Spins are opposed in 2/3 of the V–V pairs at 6.66 Å and in 1/3 at 8.07 Å. The spins form (100) layers 1.9 to 3.8 Å apart, two up and two down. With its spins parallel, the net moment is 3.00 μB per formula unit, which counts the spin outside the spheres too.", "This is the lowest state found from seven collinear starts. The list's distances and energies, per V, are from rougher runs with fewer k-points, on the structure relaxed from parallel spins. With the full k-points, and relaxed only where that promised a gain, this state lies 1.4 meV per V below parallel spins. Relaxing this order promised next to no gain, so its structure is the one to which the parallel start relaxed. The list leaves out further states, from 0.0 up."]}}